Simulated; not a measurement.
{"formula": "Pd3Pb2Te2", "space_group": "Pmmn", "property": "Seebeck coefficient against doping and temperature", "of": {"carriers": "electrons"}, "method": {"name": "Boltzmann equation at a constant relaxation time, on r²SCAN's bands with spin–orbit coupling", "program": "The DFT code and BoltzTraP2 26.3.1", "known_error": "In our tests on six undoped semimetals at 300 K, it had the wrong sign in four, and missed the measured coefficients by 9 to 177 μV/K. In later tests with the DFT code on ScAs and WSi₂, whose bands overlap by over 1 eV, it had the right signs, and missed their small coefficients by up to 7 μV/K. Our only test on a doped crystal whose bands overlap by over 0.1 eV in r²SCAN was Cu₃SbSe₄, which is really a semiconductor, and there it missed measured coefficients by up to 340 μV/K."}, "notes": ["Each mass is that of one parabolic band with as many electrons and the same conductivity or Seebeck coefficient. Those are of the electrons alone, and count the undoped crystal's own among them.", "The values without an axis are for grains of all orientations side by side.", "While one sign of carrier conducts, the coefficient depends on how the relaxation time changes with energy, and not on its length. The second set of values has scattering in proportion to the density of states, which in doped crystals missed measurements by more, nearly always falling short, and sometimes had the wrong sign. Among undoped semimetals it had the measured sign in CoSi, NbP, NbAs, TaAs and ScAs, but on r²SCAN's bands not in Fe₂VAl.", "Doping only moves the Fermi level in the static crystal's bands, which is crude at 10²¹ per cm³. Phonon drag and polarons are left out, and whether the crystal can be so doped or so heated isn't calculated."], "caution": "Some of these results are doubtful; see the notes after them.", "values": {"seebeck_coefficient_microvolt_per_K": null}, "structure": {"origin_choice": 2, "cell": {"a": 5.99, "b": 8.66, "c": 6.608}, "sites": [["Pd", "2a", 0.25, 0.25, 0.1943], ["Pd", "4c", 0, 0, 0], ["Pb", "2a", 0.25, 0.25, 0.7539], ["Pb", "2b", 0.25, 0.75, 0.8055], ["Te", "4e", 0.25, 0.5385, 0.3213]], "relaxed_in": "r²SCAN", "starting_structure": "a measured one from the Crystallography Open Database"}, "ground_state": {"method": "r²SCAN", "program": "dft", "energy_above_hull_meV_per_atom": 3, "magnetic_order": "none"}, "notes_on_the_results": {"notes": ["The interpolation misses further points by about 14 meV, which is more than our check allows. So the figures are only a guide, and aren't counted as this crystal's values.", "The undoped crystal's own electrons and holes change the coefficient by 10 μV/K or more up to 10²¹ per cm³ at 300 K, up to 10²¹ at 600 K and up to 10²¹ at 900 K, and the second set's often at heavier doping and lower temperature too. Those values hang on the overlap, and on giving electrons and holes the same relaxation time. r²SCAN can close a real gap.", "The bands have an overlap of 1.20 eV, against an overlap of 1.31 eV without spin–orbit coupling. A narrow gap or an overlap can change much with the method, and these results with it.", "Within 0.3 eV of their bottom, the conduction bands have minima at Γ (one valley).", "BoltzTraP2 interpolated the bands from 691 k-points that symmetry leaves distinct, and misses further points in and around the overlap by about 14 meV.", "If the real crystal has a gap, even HSE06 may leave it too narrow or closed, since the structure was relaxed without one, which can move the bonds that set it.", "The undoped values hang on the overlap, and the coefficient above all on the assumption that electrons and holes have the same relaxation time.", "The highest power factor is sought among the dopings of 10¹⁷ to 10²¹ per cm³ that give the coefficient the carriers' own sign, and leave the Fermi level within 0.5 eV of the overlap. At 300 and 600 K it is still rising at one of those limits. At 300, 600 and 900 K its coefficient is under 100 μV/K in size, so the carriers' own conduction of heat would leave a poor thermoelectric.", "The remaining notes are on the crystal's structure and ground state.", "Its volume ends 6% larger than in the measured structure from which it began, which is beyond the usual error.", "Learned potentials relaxed some other structures of this formula and put them higher, and DFT didn't calculate them, so one may still be lower."]}, "run_times": {"this_property": ["r²SCAN+SOC single point with band energies, 7 runs (14 atoms, 160 k-points): from 68 s (bands at 30 k-points) to 3.6 min (bands at 128 k-points) on 16 vCPUs (Intel Xeon), summing to 18 min.", "BoltzTraP2, band interpolation and Boltzmann transport (14 atoms, 16 bands, 691 irreducible k-points): 14 s on 4 vCPUs (Intel Xeon).", "BoltzTraP2, band interpolation and search for valleys (14 atoms, 16 bands, 691 irreducible k-points): 10 s on 4 vCPUs (Intel Xeon).", "Together these used 4.9 vCPU-hours."]}}